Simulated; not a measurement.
{"formula": "Co2AlSi", "space_group": "Fm-3m", "property": "surface energy and work function", "of": {"face": "(1 1 0)", "termination": "Co2AlSi, with Co2AlSi at 1.97 Å beneath it as cut"}, "method": {"name": "r²SCAN on a slab", "program": "dft", "known_error": "In our r²SCAN tests on four faces of Fe and Ni, work functions were 0.25 to 1.0 eV too low, and Fe's mean surface energy matched measurement; other magnets' are untested."}, "notes": ["The slab was started in the crystal's magnetic order, and no other was tried at the face.", "The surface stress is rough: in our test on one face of a metal, it went from 0.8 to 1.9 N/m with the mesh and the thickness.", "The moments are sizes, for each element's outermost atoms, however deep those lie. Each is within a sphere whose radius is about 0.4 of its atom's shortest bond, so a change in that bond at the face changes the value by that alone.", "The cut breaks 18.2 Al–Si (2.78 Å), 18.2 Co–Al (2.41 Å), 18.2 Co–Co (2.78 Å) and 18.2 Co–Si (2.41 Å) bonds per nm², for the two new faces together.", "The slab is bare and stoichiometric. A learned potential (PET-OMat) chose its cut and starting positions, from which r²SCAN relaxed it. A reconstruction may have been missed, and no other thickness was tried.", "The remaining notes are on the crystal's structure and ground state.", "r²SCAN can give a metal moments that are too large, or that the real one lacks, and can choose the wrong order."], "structure": {"cell": {"a": 5.57}, "sites": [["Co", "8c", 0.25, 0.25, 0.25], ["Al", "4a", 0, 0, 0], ["Si", "4b", 0.5, 0.5, 0.5]], "relaxed_in": "r²SCAN", "starting_structure": "a calculated one from the Alexandria database", "slab": {"atoms": 24, "thickness_A": 11.8, "surface_cell": {"a": 3.94, "b": 5.57, "gamma": 90.0}}}, "values": {"surface_energy_J_per_m2": 1.95, "work_function_eV": 4.8, "tensile_surface_stress_averaged_over_directions_N_per_m": 3.9, "outer_atoms_move_out_from_slab_middle_A": {"Co": -0.05, "Al": 0.15, "Si": -0.05}, "moment_within_spheres_of_topmost_atoms_μB": {"Co": 0.81}, "their_moment_within_spheres_in_the_crystal_μB": {"Co": 0.74}}, "ground_state": {"method": "r²SCAN", "program": "dft", "energy_above_hull_meV_per_atom": 0, "magnetic_order": "ferromagnetic"}, "run_times": {"this_property": ["The learned potential PET-OMat, first guess at the structure, which DFT may not use (4 atoms): 10 s on 4 vCPUs (Intel Xeon).", "The learned potential PET-OMat, screening and relaxations of candidate slabs, 3 runs (at most 96 atoms): from 19 s (1 face) to 64 s (7 faces) on 16 vCPUs, summing to 1.9 min.", "r²SCAN relaxation in a fixed cell (24 atoms, 70 k-points, spin-polarised, cell with vacuum, 5 steps): 85 s on 4 vCPUs (AMD EPYC 9R45).", "r²SCAN single point, 2 runs (spin-polarised): 2.4 min (4 atoms, 4,620 k-points) and 4.0 min (24 atoms, 140 k-points, cell with vacuum) on 4 vCPUs (Intel Xeon).", "r²SCAN relaxation in a fixed cell, 3 runs (spin-polarised, cell with vacuum): from 18 s (16 atoms, 100 k-points, 5 steps) to 6.8 min (32 atoms, 60 k-points, 12 steps) on 16 vCPUs, summing to 8.2 min.", "r²SCAN single point, 4 runs (spin-polarised): from 19 s (16 atoms, 196 k-points, cell with vacuum) to 2.4 min (32 atoms, 112 k-points, cell with vacuum) on 16 vCPUs (AMD EPYC), summing to 4.9 min.", "r²SCAN single point, 2 runs (spin-polarised): 59 s (4 atoms, 4,116 k-points) and 88 s (8 atoms, 2,352 k-points) on 4 vCPUs (AMD EPYC).", "Together these used 4.7 vCPU-hours.", "These runs were for 4 cuts of its faces together."]}}